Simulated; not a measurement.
{"formula": "BeGeN2", "space_group": "Pna2_1", "property": "band gap under pressure", "method": {"name": "r²SCAN, from cells of slightly less and more volume with the shape and atoms relaxed, at 0 K", "program": "dft", "known_error": "In our tests of r²SCAN on nine mostly stiff crystals without moments, the gap's dE/d ln V was on average 1.0 eV from the measured one and its dE/dP 7 meV per GPa, though a soft crystal's error per GPa can be many times that."}, "notes": ["The remaining notes are on the crystal's structure and ground state.", "The gap in r²SCAN is typically 20 to 30% too narrow, by our tests."], "structure": {"cell": {"a": 5.144, "b": 5.906, "c": 4.837}, "sites": [["Be", "4a", 0.0803, 0.1251, 0], ["Ge", "4a", 0.09, 0.6245, -0.0002], ["N", "4a", 0.0739, 0.1171, 0.366], ["N", "4a", 0.0892, 0.6326, 0.3856]], "relaxed_in": "r²SCAN", "starting_structure": "a calculated one from the Materials Project"}, "values": {"gap_slope_with_pressure_meV_per_GPa": 31.0, "gap_slope_with_log_volume_eV": -6.47, "least_direct_gap_slope_with_log_volume_eV": -6.47, "hydrostatic_bulk_modulus_GPa": 209}, "ground_state": {"method": "r²SCAN", "program": "dft", "energy_above_hull_meV_per_atom": 0, "band_gap_eV": 4.14, "magnetic_order": "none"}, "notes_on_the_results": {"notes": ["With 2% less and more volume (steps of 0.02 in ln V), and the shape and atoms relaxed, the pressure changes by +4.34 and −4.00 GPa, which is a bulk modulus of 209 GPa. Each 1% of volume changes a by 0.32%, b by 0.35% and c by 0.33%.", "The r²SCAN gap changes by +129 meV when squeezed and by −130 meV when stretched, so dE/d ln V is −6.47 eV and dE/dP is 31.0 meV per GPa.", "The gap stays direct, so the least direct gap has nearly the same slope."]}, "run_times": {"this_property": ["r²SCAN relaxation in a fixed cell, 6 runs (16 atoms, 256 k-points): from 14 s (3 steps) to 47 s (5 steps) on 16 vCPUs, summing to 3.0 min.", "r²SCAN single point with band energies, 3 runs (16 atoms, 72 k-points, bands at 54 k-points): 10 to 11 s each on 4 vCPUs (AMD EPYC), summing to 31 s.", "Together these used 50 vCPU-minutes."]}}